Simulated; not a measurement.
{"title": "H₂O(g) → OH* + H*, at two bonded surface atoms (bare Ga and bare N) on GaN(10-10)", "sort": "dissociative adsorption", "process": "epitaxy on GaN from the vapour, or its doping, pretreatment or contamination", "equation": "H₂O(g) → OH* + H*", "surface": "GaN(10-10): the unreconstructed m-plane. It is clean. The site is two bonded surface atoms (Ga and N), which are bare. In the equation, * marks a group on the surface.", "molecules": ["water"], "series": [{"series": "dissociative adsorption, as the reaction changes (crystal: GaN; face: (10-10); cover of the other sites: none; at two bonded surface atoms (bare Ga and bare N))", "what_changes": "the reaction", "here": "H₂O(g) → OH* + H*"}, {"series": "dissociative adsorption, as the face changes (reaction: H₂O(g) → OH* + H*; crystal: GaN; cover of the other sites: none)", "what_changes": "the face", "here": "(10-10), at two bonded surface atoms (bare Ga and bare N)"}, {"series": "dissociative adsorption, as the crystal changes (reaction: H₂O(g) → OH* + H*; face: (10-10); cover of the other sites: none; site: two bonded surface atoms)", "what_changes": "the crystal", "here": "GaN, at two bonded surface atoms (bare Ga and bare N)"}, {"series": "dissociative adsorption, as the site changes (reaction: H₂O(g) → OH* + H*; crystal: GaN; face: (10-10); cover of the other sites: none)", "what_changes": "the site", "here": "at two bonded surface atoms (bare Ga and bare N)"}], "method": {"slab": "The slab has 6 atomic layers, and was built at the bulk's r²SCAN+rVV10 lattice constants. Its lowest two layers are held, as is the underside's ending of H. The top's reconstruction and cover were chosen, and weren't tested against others. For this record DFT relaxed all but the 48 held atoms of the slab's 112 (Ga₄₈N₄₈H₁₆), in a periodic cell of 12.71 by 10.35 Å at 90° (1.32 nm²) that is 25 Å high.", "dft": "Plane-wave PAW DFT in our DFT code, with a cutoff of 540 eV (around which the plane waves fade out), a 2×2 mesh of k-points shifted from Γ by 0.5 and 0.5 of a step, Gaussian smearing of 0.02 eV and a dipole correction. Each gas is one molecule in a box, at the same cutoff. Structures were converged on r²SCAN+rVV10's own forces, to 0.03 eV/Å unless a doubt says otherwise, by our optimiser, in which a learned potential only chooses the next point. Each energy is then a single point with a search for lower electronic states, magnetic ones included. The values in HSE06-D3(BJ), rev-vdW-DF2, RPBE and ωB97M-V are such single points on r²SCAN+rVV10's structures, and not those methods' own minima or saddles. RPBE has no dispersion term, so can put a state that dispersion binds, as it does a large adsorbed molecule, far too high.", "search": "Paths were searched with the potential PET-MAD (PET-MAD-S 1.6, learned from r²SCAN without spin), with D3(BJ) added. From 2 choices of reacting atoms it relaxed 240 poses with the bonds half made, tried to climb from 25 of them to saddles, and drove the bonds from 78 other starts, and found 3 paths, repeats included. The choices were of these sorts: OH goes to the Ga atom and H to the N atom; OH goes to the N atom and H to the Ga atom. One of the lowest paths was then tried in DFT. A path, or another reaction altogether, may exist.", "zero_point_terms": "They are harmonic, from the vibrations of 9 atoms at and around the reacting bonds, with all the others held. Each is for r²SCAN+rVV10's own states, and needn't suit a method whose value is between others.", "warnings": "The optimiser's points go through the program's interface for dynamics, which can warn of a trajectory's energy whenever the search jumps to an unrelated structure. A real change of electronic state at a given structure shows against its single point, and is then listed as a doubt."}, "known_errors": ["This sort of step missed our check against measurements. Against 3 measured activation energies of hydrides' and HCl's sticking on Si(001) and Ge(001), with zero-point terms added and the lowest of our mechanisms for each, r²SCAN+rVV10 was off by 0.33 eV on average (98% of their mean size), and too low in each. On the same structures the error was 0.26 eV (77%) in HSE06-D3(BJ), 0.21 eV (62%) in rev-vdW-DF2, 0.19 eV (57%) in RPBE. An apparent activation energy of sticking is only a rough measure of the saddle's energy from the gas.", "In 94 random steps of this kind, a second search with two to four times the tries found a path more than 0.1 eV lower, or one with no barrier, in 6, where barriers averaged 1.0 eV. Six slower ones hadn't ended, and neither search can find a mechanism that wasn't among its routes.", "On our structures, mostly of non-metals, VASP's single points repeated 133 of r²SCAN+rVV10's barriers to 0.008 eV on average (1% of their mean size), and 159 reaction energies to 0.012 eV (1%). A finer k-mesh moved such values by under 0.01 eV on average (under 1%), and by 0.17 eV at most.", "Energies are electronic ones, extrapolated to no smearing, with no zero-point, thermal or entropy terms and no spin–orbit coupling. They hold for this slab and coverage, and the slab's size wasn't varied for this case."], "doubts": ["Some of these results are doubtful; see the notes after them."], "reacting_bonds": {"where_the_product's_search_began": "OH goes to the Ga atom and H to the N atom", "bonds_to_form": ["O113–Ga2", "H114–N6"], "bonds_to_break": ["O113–H114"]}, "outcome": "No path for this step was found, so the barrier is unknown. One search ended thus: “It reacted in another way first.” The product is the lowest that a separate search with the potential found, relaxed by DFT.", "values": [{"quantity": "barrier", "definition": "No path was found.", "eV": null}, {"quantity": "reaction energy", "definition": "The energy of the surface after the step less that of the reactants apart. It's negative where the step releases energy.", "eV": {"r²SCAN+rVV10": -2.51, "HSE06-D3(BJ)": -2.48, "rev-vdW-DF2": -2.27, "RPBE": -1.92, "ωB97M-V": -2.53}, "agreement": "The slab's 4 methods with dispersion agree on the sign, and span 0.26 eV, or 10% of r²SCAN+rVV10's value. RPBE, without dispersion, has the same sign as r²SCAN+rVV10.", "zero_point_term_to_add_eV": {"r²SCAN+rVV10": 0.11}}], "states": {"about": "All of these are r²SCAN+rVV10's, unless a key names another method. An atom's number is its place in the cell, and a bonded neighbour is any atom within about 1.3 times the sum of the covalent radii, which at a saddle can be a mere contact. Energies count from the surface before the step, with any arriving gas far away. Stiff vibrations are the harmonic ones above 1300 cm⁻¹, of the atoms around the reacting bonds alone. A slab's gap and edges are those of the whole thin slab at its k-points, surface states and underside included, so they aren't the material's own. Those points omit Γ, so they can overstate even the slab's gap, and serve only to compare states. Where a molecule has no bound empty level, its LUMO is a state of its box. The dipole is the whole cell's, and is positive where its positive end is on top.", "in_order": [{"state": "the surface before the step", "is": "a minimum", "bonded_neighbours_Å": {"Ga2": "N6 1.81, N22 1.90, N23 1.90", "N6": "Ga2 1.81, Ga26 1.88, Ga27 1.88"}, "bader_charges_e": {"Ga2": 1.55, "N6": -1.59}, "gap_eV": {"r²SCAN+rVV10": 2.66, "HSE06-D3(BJ)": 3.49}, "band_edges_from_the_vacuum_eV": {"r²SCAN+rVV10": {"highest_filled": -5.93, "lowest_empty": -3.26}, "HSE06-D3(BJ)": {"highest_filled": -6.32, "lowest_empty": -2.84}}, "dipole_e_Å": 0.14}, {"state": "the arriving gas", "is": "a molecule of H₂O", "lengths_Å": {"O113–H114": 0.96}, "stiff_vibrations_per_cm": [1642, 3812, 3915], "bonded_neighbours_Å": {"O113": "H114 0.96, H115 0.96", "H114": "O113 0.96"}, "bader_charges_e": {"O113": -1.14, "H114": 0.57}, "homo_lumo_gap_eV": {"r²SCAN+rVV10": 7.22, "HSE06-D3(BJ)": 7.97}}, {"state": "the surface after the step", "is": "a minimum", "energy_eV": -2.51, "lengths_Å": {"O113–Ga2": 1.8, "H114–N6": 1.02, "O113–H114": 2.8}, "stiff_vibrations_per_cm": [3443, 3783], "bonded_neighbours_Å": {"Ga2": "O113 1.80, N22 1.95, N23 1.95, N6 1.95", "N6": "H114 1.02, Ga27 1.94, Ga26 1.94, Ga2 1.95", "O113": "H115 0.96, Ga2 1.80", "H114": "N6 1.02"}, "bader_charges_e": {"Ga2": 1.76, "N6": -1.49, "O113": -1.25, "H114": 0.38, "sum over the atoms from the gas": -0.3}, "gap_eV": {"r²SCAN+rVV10": 2.71, "HSE06-D3(BJ)": 3.54}, "band_edges_from_the_vacuum_eV": {"r²SCAN+rVV10": {"highest_filled": -6.14, "lowest_empty": -3.43}, "HSE06-D3(BJ)": {"highest_filled": -6.57, "lowest_empty": -3.03}}, "dipole_e_Å": -0.02}]}, "structures": {"about": "Positions in Å of the reacting groups and the atoms that hold them, with the vacuum along +z. The slab is periodic in its plane, so two bonded atoms may be printed a cell apart. The minima and saddles are r²SCAN+rVV10's.", "the surface before the step": "Ga2 4.77 2.72 13.64; N6 4.77 4.51 13.89; N22 3.18 1.90 13.00; N23 6.35 1.90 13.00; Ga26 3.18 5.13 13.09; Ga27 6.35 5.13 13.09", "the surface after the step": "Ga2 4.77 2.53 13.95; N6 4.77 4.49 13.87; N22 3.19 1.92 12.98; N23 6.34 1.92 12.98; Ga26 3.14 5.13 13.03; Ga27 6.39 5.13 13.03; O113 4.76 2.09 15.69; H114 4.77 4.76 14.86; H115 4.77 1.13 15.78"}, "notes_on_the_results": {"doubts": ["One of the potential's lowest adsorbed complexes reacted as DFT relaxed it, by this step or another, so there may be a way with no barrier, or a deeper well before the saddle."]}, "run_times": ["relaxations with the learned potential PET-MAD and D3(BJ) (112 atoms): 22 s on 8 vCPUs (Intel Xeon).", "search for the step's paths with the learned potential PET-MAD and D3(BJ), 2 runs (115 atoms): 5,544 to 6,288 s each on 16 vCPUs (AMD EPYC, Intel Xeon).", "r²SCAN+rVV10 relaxation in our DFT code, with the learned potential PET-MAD choosing the steps, 3 runs (112 to 115 atoms): 101 to 561 s each on 16 vCPUs (AMD EPYC, Intel Xeon).", "r²SCAN+rVV10 single point in our DFT code, with a search for lower electronic states, 3 runs (112 to 115 atoms): 143 to 168 s each on 16 vCPUs (AMD EPYC).", "r²SCAN+rVV10 relaxation of a molecule in our DFT code, with the learned potential PET-MAD choosing the steps (3 atoms): 17 s on 8 vCPUs (AMD EPYC).", "r²SCAN+rVV10 single point of a molecule in our DFT code, with a search for lower electronic states (3 atoms): 13 s on 8 vCPUs (AMD EPYC).", "r²SCAN+rVV10 search for saddles and their ends in our DFT code, with the learned potential PET-MAD choosing the steps, 2 runs (115 atoms): 1,975 to 2,293 s each on 16 vCPUs (AMD EPYC).", "search for the lowest product with the learned potential PET-MAD and D3(BJ) (115 atoms): 240 s on 16 vCPUs (Intel Xeon).", "rev-vdW-DF2 single point of a molecule in our DFT code, with a search for lower electronic states (3 atoms): 9 s on 8 vCPUs (AMD EPYC).", "RPBE single point of a molecule in our DFT code, with a search for lower electronic states (3 atoms): 5 s on 8 vCPUs (AMD EPYC).", "HSE06-D3(BJ) single point of a molecule in our DFT code, with a search for lower electronic states (3 atoms): 10 s on 8 vCPUs (AMD EPYC).", "ωB97M-V single point of a molecule in our DFT code, with a search for lower electronic states (3 atoms): 30 s on 8 vCPUs (AMD EPYC).", "rev-vdW-DF2 single point in our DFT code, with a search for lower electronic states, 2 runs (112 to 115 atoms): 85 to 114 s each on 16 vCPUs (AMD EPYC).", "RPBE single point in our DFT code, with a search for lower electronic states, 2 runs (112 to 115 atoms): 71 to 110 s each on 16 vCPUs (AMD EPYC).", "HSE06-D3(BJ) single point in our DFT code, with a search for lower electronic states (112 atoms): 28 s on one H200.", "ωB97M-V single point in our DFT code, with a search for lower electronic states (112 atoms): 67 s on one H200.", "HSE06-D3(BJ) single point in our DFT code, with a search for lower electronic states (115 atoms): 30 s on one H100.", "ωB97M-V single point in our DFT code, with a search for lower electronic states (115 atoms): 76 s on one H100.", "r²SCAN+rVV10 force constants by finite differences in our DFT code, 2 runs (112 to 115 atoms): 583 to 1,092 s each on 16 vCPUs (AMD EPYC).", "r²SCAN+rVV10 force constants by finite differences in our DFT code (3 atoms): 33 s on 8 vCPUs (AMD EPYC)."]}